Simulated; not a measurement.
{"formula": "Ag3ZnF7", "space_group": "Cm", "property": "surface energy and band edges", "of": {"face": "(1 1 0)", "terminations": ["half a plane of AgF, with F at 0.81 Å beneath it as cut", "half a plane of AgF, with F at 0.87 Å beneath it as cut"]}, "method": {"name": "r²SCAN on a slab", "program": "dft"}, "notes": ["The cut leaves half of one plane on each side, and a face that ends in a whole plane can have very different values.", "The slab's two sides differ, so its energy and stress are their means, and any pair of numbers is in the order of the terminations.", "The slab is bare and stoichiometric. A learned potential (PET-OMat) chose its cut and starting positions, from which r²SCAN relaxed it, with its middle held.", "The remaining notes are on the crystal's structure and ground state.", "r²SCAN can choose the wrong magnetic order, or give one to a crystal that really has none."], "caution": "Some of these results are doubtful; see the notes after them.", "structure": {"cell": {"a": 7.563, "b": 7.767, "c": 5.572, "beta": 114.2}, "sites": [["Ag", "2a", 0, 0, 0], ["Ag", "4b", 0.0077, 0.2745, 0.5018], ["Zn", "2a", 0.5036, 0, 0.9999], ["F", "2a", 0.3341, 0, 0.1947], ["F", "2a", 0.6621, 0, 0.778], ["F", "2a", 0.9959, 0, 0.4585], ["F", "4b", 0.1429, 0.3019, 0.2446], ["F", "4b", 0.3713, 0.2045, 0.7591]], "relaxed_in": "r²SCAN", "starting_structure": "a calculated one from the Alexandria database", "slab": {"atoms": 66, "thickness_A": 15.5, "surface_cell": {"a": 6.57, "b": 8.82, "gamma": 88.3}}}, "values": {"mean_surface_energy_J_per_m2": null, "ionisation_energy_eV": null, "electron_affinity_eV": null}, "ground_state": {"method": "r²SCAN", "program": "dft", "energy_above_hull_meV_per_atom": 63, "magnetic_order": "antiferromagnetic"}, "notes_on_the_results": {"notes": ["Those differ slightly, which adds to the error of any difference between the runs, and can by itself fail a check.", "More than 3.5 Å below the face, neighbouring atoms move 1.0 Å against each other as the slab relaxes, so it may no longer be a piece of this crystal. So its figures are unreliable, and none is given as a value.", "The cut breaks 17.3 Ag–F (2.14 to 2.64 Å) bonds per nm², besides 3.5 Ag–F (2.70 Å) contacts, for the two new faces together.", "The remaining notes are on the crystal's structure and ground state.", "Started from a learned potential's guess instead, DFT relaxes the crystal into another form, with space group P-1 and 13.65 Å³ per atom, which is 5 meV per atom lower.", "Without a U, the gap in r²SCAN of a compound with moments on an open d shell can be several times too narrow."], "on_the_method": {"known_error": "None applies, since it gives no value."}}, "run_times": {"this_property": ["The learned potential PET-OMat, first guess at the structure, which DFT may not use (11 atoms): 13 s on 4 vCPUs (AMD EPYC).", "The learned potential PET-OMat, screening and relaxations of candidate slabs, 3 runs (at most 96 atoms): from 1.7 min (1 face) to 6.3 min (13 faces) on 16 vCPUs (Intel Xeon), summing to 10 min.", "r²SCAN single point, 31 runs (spin-polarised): from 17 s (11 atoms, 240 k-points) to 28 min (132 atoms, 12 k-points, cell with vacuum) on 16 vCPUs, summing to 4.6 h.", "r²SCAN single point (132 atoms, 35 k-points, spin-polarised, cell with vacuum): 19 min on 32 vCPUs (Intel Xeon).", "r²SCAN relaxation in a fixed cell, 13 runs (spin-polarised, cell with vacuum): from 3.0 min (33 atoms, 49 k-points, 3 steps) to 20 min (66 atoms, 35 k-points, 6 steps) on 16 vCPUs (Intel Xeon), summing to 2.4 h.", "r²SCAN relaxation in a fixed cell (132 atoms, 20 k-points, spin-polarised, cell with vacuum, 9 steps): 36 min on 32 vCPUs (Intel Xeon).", "r²SCAN single point with band energies, 3 runs (spin-polarised): from 15 s (11 atoms, 147 k-points, bands at 1 k-point) to 26 min (66 atoms, 70 k-points, bands at 29 k-points, cell with vacuum) on 16 vCPUs (Intel Xeon), summing to 39 min.", "r²SCAN single point with band energies (132 atoms, 35 k-points, bands at 17 k-points, spin-polarised, cell with vacuum): 32 min on 32 vCPUs (Intel Xeon).", "r²SCAN single point with band energies (11 atoms, 48 k-points, bands at 1 k-point, spin-polarised): 26 s on 4 vCPUs (Intel Xeon).", "r²SCAN single point (132 atoms, 35 k-points, spin-polarised, cell with vacuum): 76 min on 32 vCPUs (Intel Xeon).", "r²SCAN relaxation in a fixed cell, with its SCF unconverged (33 atoms, 25 k-points, spin-polarised, cell with vacuum): 13 min on 16 vCPUs (Intel Xeon).", "r²SCAN relaxation in a fixed cell (33 atoms, 25 k-points, spin-polarised, cell with vacuum, 17 steps): 96 min on 32 vCPUs (Intel Xeon).", "HSE06 single point with band energies (11 atoms, 48 k-points, bands at 4 k-points, spin-polarised): 42 s on 16 vCPUs (Intel Xeon).", "Together these used 269 vCPU-hours.", "These runs were for 6 cuts of its faces together."]}}